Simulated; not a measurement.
{"formula": "PdAs2O6", "space_group": "P-31m", "property": "infrared spectrum", "method": {"name": "PBEsol+U (U = 3.5 eV on Pd), from the harmonic vibrations at Γ and the Born charges", "program": "dft", "known_error": "In our tests of r²SCAN on 200 measured infrared and Raman lines of 41 crystals, half of the frequencies were within 1.6% and nine in ten within 7%, soft ones worst, but no intensity was compared with a measurement; none of those tests was in PBEsol+U."}, "notes": ["By symmetry, the optical modes are 2A1g + 4Eg, seen in Raman spectra alone; 3A2u + 4Eu, seen in infrared spectra alone; and A1u + 2A2g, seen in neither.", "The lines are at their harmonic, transverse frequencies. Stability away from Γ wasn't calculated. Only some are described one by one, mostly the strongest. Intensities are areas, averaged over directions and for a mole of the formula as it's written. A relative one has the largest as 100, and is null where symmetry forbids the line. Brackets give the direction of the field that is absorbed. Only the main shares of the kinetic energy are given. A line with no motion named may still stretch bonds.", "The remaining notes are on the crystal's structure and ground state.", "r²SCAN can choose the wrong magnetic order, or give one to a crystal that really has none."], "caution": "The crystal's structure or ground state is in some doubt; see the notes after the results.", "values": {"infrared_active_lines": 7, "strongest_line_cm-1": 530, "its_intensity_km_per_mol": 3592, "total_intensity_km_per_mol": 6451, "highest_polar_longitudinal_frequency_cm-1": 708, "lines": [{"frequency_cm-1": 161, "symmetry": "A2u (∥ c)", "relative_intensity": 4, "raman_active": false, "kinetic_energy": "Pd 62%, O 27%"}, {"frequency_cm-1": 348, "symmetry": "Eu (⊥ c)", "relative_intensity": 32, "raman_active": false, "kinetic_energy": "O 85%"}, {"frequency_cm-1": 530, "symmetry": "Eu (⊥ c)", "relative_intensity": 100, "raman_active": false, "kinetic_energy": "O 81%, As 18%", "motion": "stretches As–O"}, {"frequency_cm-1": 598, "symmetry": "A2u (∥ c)", "relative_intensity": 43, "raman_active": false, "kinetic_energy": "O 63%, As 37%", "motion": "stretches As–O"}, {"frequency_cm-1": 723, "symmetry": "Eg", "relative_intensity": null, "raman_active": true, "kinetic_energy": "O 97%", "motion": "stretches As–O"}], "all_absorbing_lines_cm-1": [161, 185, 334, 348, 530, 587, 598], "their_relative_intensities": [4, 1, 1, 32, 100, 0, 43]}, "structure": {"cell": {"a": 4.842, "c": 4.688}, "sites": [["Pd", "1a", 0, 0, 0], ["As", "2d", "1/3", "2/3", 0.5], ["O", "6k", 0.3719, 0, 0.2838]], "relaxed_in": "r²SCAN", "starting_structure": "a calculated one from the Materials Project"}, "ground_state": {"method": "r²SCAN", "program": "dft", "energy_above_hull_meV_per_atom": 0, "magnetic_order": "antiferromagnetic"}, "notes_on_the_results": {"notes": ["Perturbation theory here doesn't take r²SCAN with spin, so the crystal was relaxed again in PBEsol+U, with a U of 3.5 eV on Pd. These results are for that crystal, and the structure that is given is the one from which it began. The new cell is the same size, and its gap on the k-mesh is 2.01 eV.", "The Born charges, as means over directions and each element's atoms, are 2.58 for Pd, 4.56 for As and −1.95 for O.", "The remaining notes are on the crystal's structure and ground state.", "Without a U, the gap in r²SCAN of a compound with moments on an open d shell can be several times too narrow."]}, "run_times": {"this_property": ["PBEsol+U single point, 2 runs (18 atoms, spin-polarised): 8 s (75 k-points) and 12 s (256 k-points) on 4 vCPUs (AMD EPYC).", "PBEsol+U relaxation (18 atoms, 75 k-points, spin-polarised, 5 steps): 8 s on 16 vCPUs (AMD EPYC).", "PBEsol+U single point with band energies, 3 runs (18 atoms, 256 k-points, spin-polarised): from 5 s (bands at 22 k-points) to 10 s (bands at 42 k-points) on 16 vCPUs (AMD EPYC), summing to 25 s.", "PBEsol+U DFPT Γ-point phonons, permittivity and Born charges with their ground state (18 atoms, 75 k-points, 6×6×6 k-mesh for the field's response in a reduced basis, spin-polarised): 3.2 min on 16 vCPUs (AMD EPYC).", "Together these used 61 vCPU-minutes."]}}